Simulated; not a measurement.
{"material": "amorphous Tb₀.₆Sc₀.₄O₁.₅ on 4H-SiC", "family": "amorphous insulators on GaN and silicon carbide", "design": {"channel": "4H-SiC", "host": "Tb", "guest": "Sc", "share": 0.4, "nitrogen": 0}, "what": "one periodic stack of amorphous Tb₀.₆Sc₀.₄O₁.₅ and 4H-SiC(0001), with two interfaces", "formula": "Sc15Tb23C120H24O69Si120", "method": "Quenched from the melt with the learned potential PET-MAD, and partly relaxed in r²SCAN (our DFT code) with the channel's inner planes held. The barriers use this stack's line-up, HSE06 edges for the channel, and dielectric-dependent PBE0 edges for the vibrating glass. The channel is two mirrored halves, whose backs are capped with hydrogen and face each other across a gap.", "check_against_measurements": {"summary": "Barriers for holes were compared with 18 photoemission values from three groups, mostly of simple oxides on GaN. A change of insulator within one group's values was 0.63 eV off, against 1.03 eV for predicting no change, but among the metal oxides alone it was hardly better than predicting no change. Barriers for electrons failed the same check (1.6 eV off, no better than no change), and oxynitrides, the interface's own dipole and the other properties are unchecked.", "properties": {"barrier for holes": {"bar": "missed, with an error in a change of 0.63 eV, where 0.5 was allowed and predicting no change gives 1.03", "least_change_taken_as_resolved": "0.65 eV"}}, "failed": {"barrier for electrons": "an error in a change of 1.63 eV, against a bar of 0.50 and 1.60 for predicting no change"}}, "known_limit": "Against 12 measured cases on GaN and SiC, ten of this method's conduction edges were within about 0.8 eV, as often high as low. MgO's was about 3 eV too low, and that of an oxide of Al and Ti 1.5 eV too high. So a change in the barrier for electrons between insulators was no better than predicting none. Where our DFT code holds a lanthanide's 4f shell in the core, it uses pslibrary's PAW files with an added f projector. That projector was set by agreement with VASP, so a repeat in VASP isn't wholly independent.", "caveats": ["The learned potential treated Tb as Y. DFT has Tb with its 4f shell in the core, so the edges leave out any 4f levels.", "By our own rule, a cell is partly crystallised if its cations' strongest Bragg peak is over half a perfect crystal's. Glassy ones have 0.15 to 0.4 of it, and some lie between.", "The hybrid's gaps of these glasses can miss those of real films by about 2 eV either way. Silica's is 9.9 eV against a measured 8.9 (Afanas'ev and Stesmans, 2000), and MgO's barriers on GaN are 2.3 eV for holes and 0.1 for electrons, against a measured 1.2 and 2.8 (Supardan and colleagues, 2019)."], "quench_ps": 13.8, "partly_crystallised": false, "strongest_bragg_peak_of_the_cations": 0.425, "barriers_ev": {"electrons": 0.567, "holes": 1.976}, "r2scan_gap_at_one_k_point_ev": 2.784, "largest_force_left_ev_angstrom": 0.027, "structure_from_learned_potential": {"lattice_angstrom": [[9.228, 5.328, 0.0], [-9.228, 5.328, 0.0], [0.0, 0.0, 44.71]], "sites_fractional": [["Si", 1.0, 0.5003, 0.6143], ["Si", 0.1659, 0.833, 0.6133], ["Si", 0.9999, 0.0002, 0.6118], ["Si", 0.1655, 0.3329, 0.6134], ["Si", 0.3394, 0.6732, 0.6141], ["Si", 0.3325, 0.1664, 0.6123], ["Si", 0.4981, 0.4998, 0.6141], ["Si", 0.6675, 0.8309, 0.611], ["Si", 0.4984, 0.0048, 0.6125], ["Si", 0.6642, 0.3342, 0.6133], ["Si", 0.8336, 0.6644, 0.6133], ["Si", 0.8297, 0.1669, 0.6136], ["C", 0.1676, 0.6668, 0.6001], ["C", 0.3301, 0.9992, 0.5985], ["C", 0.1659, 0.1673, 0.5989], ["C", 0.3321, 0.5015, 0.5998], ["C", 0.5025, 0.8371, 0.5987], ["C", 0.498, 0.3336, 0.599], ["C", 0.6667, 0.6635, 0.5989], ["C", 0.8337, 0.0017, 0.5989], ["C", 0.6665, 0.1688, 0.5987], ["C", 0.8346, 0.4999, 0.5994], ["C", 0.9992, 0.8328, 0.5989], ["C", 0.9986, 0.3333, 0.5999], ["Si", 0.1667, 0.6664, 0.5572], ["Si", 0.3326, 0.9997, 0.5565], ["Si", 0.1666, 0.167, 0.5565], ["Si", 0.333, 0.5003, 0.5572], ["Si", 0.5001, 0.8338, 0.5566], ["Si", 0.4997, 0.3335, 0.5568], ["Si", 0.6665, 0.6654, 0.5566], ["Si", 0.8334, 0.0007, 0.5565], ["Si", 0.6668, 0.1671, 0.5567], ["Si", 0.8337, 0.5, 0.5569], ["Si", 0.9998, 0.8331, 0.5566], ["Si", 0.9996, 0.3336, 0.5571], ["C", 0.1667, 0.5, 0.5427], ["C", 0.3333, 0.8333, 0.5427], ["C", 0.1667, 1.0, 0.5427], ["C", 0.3333, 0.3333, 0.5427], ["C", 0.5, 0.6667, 0.5427], ["C", 0.5, 0.1667, 0.5427], ["C", 0.6667, 0.5, 0.5427], ["C", 0.8333, 0.8333, 0.5427], ["C", 0.6667, 1.0, 0.5427], ["C", 0.8333, 0.3333, 0.5427], ["C", 0.0, 0.6667, 0.5427], ["C", 0.0, 0.1667, 0.5427], ["Si", 0.1667, 0.5, 0.5003], ["Si", 0.3333, 0.8333, 0.5003], ["Si", 0.1667, 1.0, 0.5003], ["Si", 0.3333, 0.3333, 0.5003], ["Si", 0.5, 0.6667, 0.5003], ["Si", 0.5, 0.1667, 0.5003], ["Si", 0.6667, 0.5, 0.5003], ["Si", 0.8333, 0.8333, 0.5003], ["Si", 0.6667, 1.0, 0.5003], ["Si", 0.8333, 0.3333, 0.5003], ["Si", 0.0, 0.6667, 0.5003], ["Si", 0.0, 0.1667, 0.5003], ["C", 0.1667, 0.6667, 0.4862], ["C", 0.3333, 0.0, 0.4862], ["C", 0.1667, 0.1667, 0.4862], ["C", 0.3333, 0.5, 0.4862], ["C", 0.5, 0.8333, 0.4862], ["C", 0.5, 0.3333, 0.4862], ["C", 0.6667, 0.6667, 0.4862], ["C", 0.8333, 0.0, 0.4862], ["C", 0.6667, 0.1667, 0.4862], ["C", 0.8333, 0.5, 0.4862], ["C", 0.0, 0.8333, 0.4862], ["C", 0.0, 0.3333, 0.4862], ["Si", 0.1667, 0.6667, 0.444], ["Si", 0.3333, 0.0, 0.444], ["Si", 0.1667, 0.1667, 0.444], ["Si", 0.3333, 0.5, 0.444], ["Si", 0.5, 0.8333, 0.444], ["Si", 0.5, 0.3333, 0.444], ["Si", 0.6667, 0.6667, 0.444], ["Si", 0.8333, 0.0, 0.444], ["Si", 0.6667, 0.1667, 0.444], ["Si", 0.8333, 0.5, 0.444], ["Si", 0.0, 0.8333, 0.444], ["Si", 0.0, 0.3333, 0.444], ["C", 1.0, 0.5, 0.43], ["C", 0.1667, 0.8333, 0.43], ["C", 0.0, 0.0, 0.43], ["C", 0.1667, 0.3333, 0.43], ["C", 0.3333, 0.6667, 0.43], ["C", 0.3333, 0.1667, 0.43], ["C", 0.5, 0.5, 0.43], ["C", 0.6667, 0.8333, 0.43], ["C", 0.5, 1.0, 0.43], ["C", 0.6667, 0.3333, 0.43], ["C", 0.8333, 0.6667, 0.43], ["C", 0.8333, 0.1667, 0.43], ["Si", 1.0, 0.5, 0.3877], ["Si", 0.1667, 0.8333, 0.3877], ["Si", 0.0, 0.0, 0.3877], ["Si", 0.1667, 0.3333, 0.3877], ["Si", 0.3333, 0.6667, 0.3877], ["Si", 0.3333, 0.1667, 0.3877], ["Si", 0.5, 0.5, 0.3877], ["Si", 0.6667, 0.8333, 0.3877], ["Si", 0.5, 1.0, 0.3877], ["Si", 0.6667, 0.3333, 0.3877], ["Si", 0.8333, 0.6667, 0.3877], ["Si", 0.8333, 0.1667, 0.3877], ["C", 0.1667, 0.6667, 0.3736], ["C", 0.3333, 0.0, 0.3736], ["C", 0.1667, 0.1667, 0.3736], ["C", 0.3333, 0.5, 0.3736], ["C", 0.5, 0.8333, 0.3736], ["C", 0.5, 0.3333, 0.3736], ["C", 0.6667, 0.6667, 0.3736], ["C", 0.8333, 0.0, 0.3736], ["C", 0.6667, 0.1667, 0.3736], ["C", 0.8333, 0.5, 0.3736], ["C", 0.0, 0.8333, 0.3736], ["C", 0.0, 0.3333, 0.3736], ["H", 0.1667, 0.6667, 0.3496], ["H", 0.3333, 0.0, 0.3496], ["H", 0.1667, 0.1667, 0.3496], ["H", 0.3333, 0.5, 0.3496], ["H", 0.5, 0.8333, 0.3496], ["H", 0.5, 0.3333, 0.3496], ["H", 0.6667, 0.6667, 0.3496], ["H", 0.8333, 0.0, 0.3496], ["H", 0.6667, 0.1667, 0.3496], ["H", 0.8333, 0.5, 0.3496], ["H", 0.0, 0.8333, 0.3496], ["H", 0.0, 0.3333, 0.3496], ["Si", 0.0032, 0.5041, 0.9999], ["Si", 0.1639, 0.8317, 0.9997], ["Si", 0.9992, 0.9976, 0.0011], ["Si", 0.1666, 0.3343, 0.0], ["Si", 0.3343, 0.6688, 0.0002], ["Si", 0.3335, 0.1688, 0.999], ["Si", 0.5, 0.5047, 0.9981], ["Si", 0.667, 0.8333, 0.0019], ["Si", 0.5011, 0.9994, 0.9998], ["Si", 0.6724, 0.3373, 0.9985], ["Si", 0.8306, 0.6685, 0.0002], ["Si", 0.8383, 0.1689, 0.0011], ["C", 0.1685, 0.6694, 0.0142], ["C", 0.3334, 0.0006, 0.0127], ["C", 0.1669, 0.167, 0.0139], ["C", 0.3334, 0.5011, 0.0136], ["C", 0.5002, 0.8347, 0.0146], ["C", 0.5021, 0.336, 0.012], ["C", 0.6648, 0.6661, 0.0147], ["C", 0.8346, 0.0008, 0.0148], ["C", 0.6679, 0.1675, 0.0133], ["C", 0.8349, 0.5029, 0.0136], ["C", 0.9997, 0.8322, 0.0145], ["C", 0.0019, 0.3362, 0.0144], ["Si", 0.1669, 0.6671, 0.0564], ["Si", 0.3333, 0.0001, 0.0559], ["Si", 0.167, 0.1669, 0.0562], ["Si", 0.3335, 0.5002, 0.056], ["Si", 0.4998, 0.8336, 0.0566], ["Si", 0.5005, 0.3341, 0.0554], ["Si", 0.666, 0.6659, 0.0565], ["Si", 0.8337, 0.0003, 0.0568], ["Si", 0.6667, 0.1669, 0.0561], ["Si", 0.8334, 0.5004, 0.056], ["Si", 1.0, 0.8328, 0.0566], ["Si", 0.0005, 0.334, 0.0565], ["C", 0.1667, 0.5, 0.0703], ["C", 0.3333, 0.8333, 0.0703], ["C", 0.1667, 1.0, 0.0703], ["C", 0.3333, 0.3333, 0.0703], ["C", 0.5, 0.6667, 0.0703], ["C", 0.5, 0.1667, 0.0703], ["C", 0.6667, 0.5, 0.0703], ["C", 0.8333, 0.8333, 0.0703], ["C", 0.6667, 1.0, 0.0703], ["C", 0.8333, 0.3333, 0.0703], ["C", 0.0, 0.6667, 0.0703], ["C", 0.0, 0.1667, 0.0703], ["Si", 0.1667, 0.5, 0.1126], ["Si", 0.3333, 0.8333, 0.1126], ["Si", 0.1667, 1.0, 0.1126], ["Si", 0.3333, 0.3333, 0.1126], ["Si", 0.5, 0.6667, 0.1126], ["Si", 0.5, 0.1667, 0.1126], ["Si", 0.6667, 0.5, 0.1126], ["Si", 0.8333, 0.8333, 0.1126], ["Si", 0.6667, 1.0, 0.1126], ["Si", 0.8333, 0.3333, 0.1126], ["Si", 0.0, 0.6667, 0.1126], ["Si", 0.0, 0.1667, 0.1126], ["C", 0.1667, 0.6667, 0.1267], ["C", 0.3333, 0.0, 0.1267], ["C", 0.1667, 0.1667, 0.1267], ["C", 0.3333, 0.5, 0.1267], ["C", 0.5, 0.8333, 0.1267], ["C", 0.5, 0.3333, 0.1267], ["C", 0.6667, 0.6667, 0.1267], ["C", 0.8333, 0.0, 0.1267], ["C", 0.6667, 0.1667, 0.1267], ["C", 0.8333, 0.5, 0.1267], ["C", 0.0, 0.8333, 0.1267], ["C", 0.0, 0.3333, 0.1267], ["Si", 0.1667, 0.6667, 0.169], ["Si", 0.3333, 0.0, 0.169], ["Si", 0.1667, 0.1667, 0.169], ["Si", 0.3333, 0.5, 0.169], ["Si", 0.5, 0.8333, 0.169], ["Si", 0.5, 0.3333, 0.169], ["Si", 0.6667, 0.6667, 0.169], ["Si", 0.8333, 0.0, 0.169], ["Si", 0.6667, 0.1667, 0.169], ["Si", 0.8333, 0.5, 0.169], ["Si", 0.0, 0.8333, 0.169], ["Si", 0.0, 0.3333, 0.169], ["C", 1.0, 0.5, 0.1829], ["C", 0.1667, 0.8333, 0.1829], ["C", 0.0, 0.0, 0.1829], ["C", 0.1667, 0.3333, 0.1829], ["C", 0.3333, 0.6667, 0.1829], ["C", 0.3333, 0.1667, 0.1829], ["C", 0.5, 0.5, 0.1829], ["C", 0.6667, 0.8333, 0.1829], ["C", 0.5, 1.0, 0.1829], ["C", 0.6667, 0.3333, 0.1829], ["C", 0.8333, 0.6667, 0.1829], ["C", 0.8333, 0.1667, 0.1829], ["Si", 1.0, 0.5, 0.2253], ["Si", 0.1667, 0.8333, 0.2253], ["Si", 0.0, 0.0, 0.2253], ["Si", 0.1667, 0.3333, 0.2253], ["Si", 0.3333, 0.6667, 0.2253], ["Si", 0.3333, 0.1667, 0.2253], ["Si", 0.5, 0.5, 0.2253], ["Si", 0.6667, 0.8333, 0.2253], ["Si", 0.5, 1.0, 0.2253], ["Si", 0.6667, 0.3333, 0.2253], ["Si", 0.8333, 0.6667, 0.2253], ["Si", 0.8333, 0.1667, 0.2253], ["C", 0.1667, 0.6667, 0.2394], ["C", 0.3333, 0.0, 0.2394], ["C", 0.1667, 0.1667, 0.2394], ["C", 0.3333, 0.5, 0.2394], ["C", 0.5, 0.8333, 0.2394], ["C", 0.5, 0.3333, 0.2394], ["C", 0.6667, 0.6667, 0.2394], ["C", 0.8333, 0.0, 0.2394], ["C", 0.6667, 0.1667, 0.2394], ["C", 0.8333, 0.5, 0.2394], ["C", 0.0, 0.8333, 0.2394], ["C", 0.0, 0.3333, 0.2394], ["H", 0.1667, 0.6667, 0.2633], ["H", 0.3333, 0.0, 0.2633], ["H", 0.1667, 0.1667, 0.2633], ["H", 0.3333, 0.5, 0.2633], ["H", 0.5, 0.8333, 0.2633], ["H", 0.5, 0.3333, 0.2633], ["H", 0.6667, 0.6667, 0.2633], ["H", 0.8333, 0.0, 0.2633], ["H", 0.6667, 0.1667, 0.2633], ["H", 0.8333, 0.5, 0.2633], ["H", 0.0, 0.8333, 0.2633], ["H", 0.0, 0.3333, 0.2633], ["O", 0.9991, 0.9885, 0.9645], ["O", 0.1996, 0.4657, 0.8492], ["Sc", 0.2565, 0.565, 0.8083], ["O", 0.6076, 0.4678, 0.8242], ["O", 0.8718, 0.548, 0.7758], ["O", 0.2927, 0.6864, 0.9018], ["Tb", 0.1147, 0.8281, 0.8111], ["O", 0.232, 0.3009, 0.9063], ["Tb", 0.3093, 0.5069, 0.9292], ["O", 0.4966, 0.8027, 0.7187], ["O", 0.3563, 0.6896, 0.6506], ["O", 0.0735, 0.3746, 0.7752], ["O", 0.4078, 0.5069, 0.7905], ["Tb", 0.2039, 0.5167, 0.6798], ["O", 0.125, 0.8166, 0.7611], ["O", 0.9468, 0.9034, 0.8152], ["O", 0.493, 0.0139, 0.6484], ["Tb", 0.401, 0.3339, 0.6831], ["O", 0.9998, 0.838, 0.6998], ["O", 0.6847, 0.8791, 0.908], ["O", 0.3357, 0.6772, 0.9636], ["O", 0.8271, 0.4425, 0.8578], ["O", 0.6882, 0.3379, 0.962], ["Tb", 0.9117, 0.0917, 0.8049], ["Sc", 0.5372, 0.9773, 0.812], ["O", 0.5803, 0.3136, 0.7718], ["O", 0.6946, 0.9271, 0.7924], ["O", 0.5102, 0.582, 0.9021], ["O", 0.1003, 0.8229, 0.8612], ["O", 0.0059, 0.3219, 0.7063], ["Tb", 0.5122, 0.7728, 0.873], ["O", 0.3175, 0.032, 0.7155], ["Tb", 0.3914, 0.2965, 0.8009], ["Sc", 0.9884, 0.8231, 0.9362], ["Tb", 0.7605, 0.3942, 0.81], ["O", 0.5011, 0.991, 0.962], ["O", 0.6673, 0.8364, 0.9655], ["Tb", 0.5756, 0.916, 0.6758], ["O", 0.9993, 0.9987, 0.6496], ["Sc", 0.6862, 0.0039, 0.9396], ["Tb", 0.0883, 0.983, 0.7423], ["O", 0.5141, 0.0064, 0.7639], ["O", 0.144, 0.1431, 0.7017], ["O", 0.3114, 0.4422, 0.7133], ["Tb", 0.0423, 0.5457, 0.7514], ["O", 0.8037, 0.9707, 0.6975], ["Tb", 0.435, 0.6058, 0.7454], ["Tb", 0.5101, 0.1951, 0.9299], ["Tb", 0.7767, 0.202, 0.8684], ["O", 0.8454, 0.6704, 0.6504], ["Tb", 0.703, 0.9748, 0.7431], ["O", 0.6623, 0.3384, 0.6492], ["O", 0.3498, 0.9973, 0.817], ["O", 0.8268, 0.6978, 0.9052], ["Sc", 0.1186, 0.2774, 0.7426], ["O", 0.1031, 0.6198, 0.8187], ["O", 0.5004, 0.5229, 0.9615], ["O", 0.0024, 0.5028, 0.6521], ["O", 0.322, 0.1599, 0.6492], ["Sc", 0.0051, 0.6656, 0.6806], ["O", 0.1645, 0.665, 0.7068], ["O", 0.8234, 0.6827, 0.9638], ["O", 0.9394, 0.1223, 0.8561], ["O", 0.8474, 0.1696, 0.9641], ["O", 0.6513, 0.1199, 0.7118], ["Tb", 0.3218, 0.8446, 0.7381], ["O", 0.1576, 0.8314, 0.6503], ["Sc", 0.5178, 0.168, 0.7371], ["O", 0.1668, 0.3289, 0.9633], ["O", 0.9843, 0.3826, 0.8992], ["Sc", 0.6642, 0.6919, 0.9332], ["Sc", 0.9859, 0.1606, 0.6789], ["O", 0.5211, 0.2734, 0.8851], ["Tb", 0.6342, 0.6995, 0.807], ["O", 0.4901, 0.4966, 0.6503], ["Sc", 0.8367, 0.8325, 0.6735], ["Tb", 0.7131, 0.5172, 0.743], ["Tb", 0.6501, 0.5059, 0.8724], ["Sc", 0.1535, 0.2752, 0.8655], ["O", 0.689, 0.7333, 0.8538], ["O", 0.2339, 0.1935, 0.7643], ["O", 0.8269, 0.1662, 0.6509], ["Tb", 0.3458, 0.0535, 0.8646], ["O", 0.7015, 0.1724, 0.9157], ["O", 0.9425, 0.0769, 0.7546], ["O", 0.6656, 0.6889, 0.7535], ["O", 0.3283, 0.1692, 0.9619], ["O", 0.5511, 0.9987, 0.859], ["Sc", 0.1545, 0.1553, 0.9382], ["Tb", 0.9211, 0.8867, 0.8674], ["O", 0.8757, 0.5169, 0.7121], ["O", 0.6753, 0.8242, 0.6476], ["Tb", 0.7787, 0.3141, 0.6844], ["O", 0.5726, 0.3452, 0.7107], ["O", 0.35, 0.9874, 0.9111], ["Tb", 0.0765, 0.5788, 0.8675], ["O", 0.7492, 0.1838, 0.8172], ["O", 0.0575, 0.9921, 0.9082], ["O", 0.4517, 0.7463, 0.8236], ["O", 0.279, 0.6572, 0.7651], ["Sc", 0.8798, 0.3452, 0.9372], ["O", 0.1568, 0.3241, 0.6506], ["Sc", 0.3126, 0.8231, 0.9358], ["O", 0.2623, 0.2002, 0.8424], ["O", 0.1541, 0.8237, 0.9622], ["O", 0.0087, 0.5057, 0.9637], ["Sc", 0.1905, 0.0001, 0.6773]]}, "structure_after_r2scan": {"lattice_angstrom": [[9.228, 5.328, 0.0], [-9.228, 5.328, 0.0], [0.0, 0.0, 44.71]], "sites_fractional": [["Si", 0.9996, 0.4988, 0.614], ["Si", 0.1656, 0.8322, 0.6129], ["Si", 0.9995, 0.9991, 0.6117], ["Si", 0.164, 0.3308, 0.6129], ["Si", 0.3389, 0.6731, 0.6136], ["Si", 0.3313, 0.1649, 0.6118], ["Si", 0.4967, 0.4994, 0.614], ["Si", 0.6676, 0.83, 0.6109], ["Si", 0.4976, 0.0041, 0.6125], ["Si", 0.6625, 0.3332, 0.6134], ["Si", 0.8331, 0.6632, 0.6132], ["Si", 0.8287, 0.1656, 0.6134], ["C", 0.1669, 0.6661, 0.5999], ["C", 0.3298, 0.9984, 0.5983], ["C", 0.1651, 0.166, 0.5986], ["C", 0.331, 0.5006, 0.5997], ["C", 0.5028, 0.837, 0.5987], ["C", 0.497, 0.3331, 0.599], ["C", 0.666, 0.6625, 0.5989], ["C", 0.8334, 0.0008, 0.5988], ["C", 0.6658, 0.1684, 0.5988], ["C", 0.8335, 0.4984, 0.5995], ["C", 0.9986, 0.8319, 0.5989], ["C", 0.9977, 0.3319, 0.5997], ["Si", 0.1666, 0.6663, 0.5571], ["Si", 0.3326, 0.9995, 0.5564], ["Si", 0.1664, 0.1666, 0.5564], ["Si", 0.3328, 0.5, 0.5571], ["Si", 0.5004, 0.834, 0.5566], ["Si", 0.4995, 0.3334, 0.5568], ["Si", 0.6664, 0.6651, 0.5567], ["Si", 0.8334, 0.0006, 0.5565], ["Si", 0.6667, 0.1671, 0.5568], ["Si", 0.8335, 0.4996, 0.557], ["Si", 0.9997, 0.8329, 0.5566], ["Si", 0.9993, 0.3333, 0.557], ["C", 0.1667, 0.5, 0.5427], ["C", 0.3333, 0.8333, 0.5427], ["C", 0.1667, 1.0, 0.5427], ["C", 0.3333, 0.3333, 0.5427], ["C", 0.5, 0.6667, 0.5427], ["C", 0.5, 0.1667, 0.5427], ["C", 0.6667, 0.5, 0.5427], ["C", 0.8333, 0.8333, 0.5427], ["C", 0.6667, 1.0, 0.5427], ["C", 0.8333, 0.3333, 0.5427], ["C", 0.0, 0.6667, 0.5427], ["C", 0.0, 0.1667, 0.5427], ["Si", 0.1667, 0.5, 0.5003], ["Si", 0.3333, 0.8333, 0.5003], ["Si", 0.1667, 1.0, 0.5003], ["Si", 0.3333, 0.3333, 0.5003], ["Si", 0.5, 0.6667, 0.5003], ["Si", 0.5, 0.1667, 0.5003], ["Si", 0.6667, 0.5, 0.5003], ["Si", 0.8333, 0.8333, 0.5003], ["Si", 0.6667, 1.0, 0.5003], ["Si", 0.8333, 0.3333, 0.5003], ["Si", 0.0, 0.6667, 0.5003], ["Si", 0.0, 0.1667, 0.5003], ["C", 0.1667, 0.6667, 0.4862], ["C", 0.3333, 0.0, 0.4862], ["C", 0.1667, 0.1667, 0.4862], ["C", 0.3333, 0.5, 0.4862], ["C", 0.5, 0.8333, 0.4862], ["C", 0.5, 0.3333, 0.4862], ["C", 0.6667, 0.6667, 0.4862], ["C", 0.8333, 0.0, 0.4862], ["C", 0.6667, 0.1667, 0.4862], ["C", 0.8333, 0.5, 0.4862], ["C", 0.0, 0.8333, 0.4862], ["C", 0.0, 0.3333, 0.4862], ["Si", 0.1667, 0.6667, 0.444], ["Si", 0.3333, 0.0, 0.444], ["Si", 0.1667, 0.1667, 0.444], ["Si", 0.3333, 0.5, 0.444], ["Si", 0.5, 0.8333, 0.444], ["Si", 0.5, 0.3333, 0.444], ["Si", 0.6667, 0.6667, 0.444], ["Si", 0.8333, 0.0, 0.444], ["Si", 0.6667, 0.1667, 0.444], ["Si", 0.8333, 0.5, 0.444], ["Si", 0.0, 0.8333, 0.444], ["Si", 0.0, 0.3333, 0.444], ["C", 1.0, 0.5, 0.43], ["C", 0.1667, 0.8333, 0.43], ["C", 0.0, 0.0, 0.43], ["C", 0.1667, 0.3333, 0.43], ["C", 0.3333, 0.6667, 0.43], ["C", 0.3333, 0.1667, 0.43], ["C", 0.5, 0.5, 0.43], ["C", 0.6667, 0.8333, 0.43], ["C", 0.5, 1.0, 0.43], ["C", 0.6667, 0.3333, 0.43], ["C", 0.8333, 0.6667, 0.43], ["C", 0.8333, 0.1667, 0.43], ["Si", 1.0, 0.5, 0.3877], ["Si", 0.1667, 0.8333, 0.3877], ["Si", 0.0, 0.0, 0.3877], ["Si", 0.1667, 0.3333, 0.3877], ["Si", 0.3333, 0.6667, 0.3877], ["Si", 0.3333, 0.1667, 0.3877], ["Si", 0.5, 0.5, 0.3877], ["Si", 0.6667, 0.8333, 0.3877], ["Si", 0.5, 1.0, 0.3877], ["Si", 0.6667, 0.3333, 0.3877], ["Si", 0.8333, 0.6667, 0.3877], ["Si", 0.8333, 0.1667, 0.3877], ["C", 0.1667, 0.6667, 0.3736], ["C", 0.3333, 0.0, 0.3736], ["C", 0.1667, 0.1667, 0.3736], ["C", 0.3333, 0.5, 0.3736], ["C", 0.5, 0.8333, 0.3736], ["C", 0.5, 0.3333, 0.3736], ["C", 0.6667, 0.6667, 0.3736], ["C", 0.8333, 0.0, 0.3736], ["C", 0.6667, 0.1667, 0.3736], ["C", 0.8333, 0.5, 0.3736], ["C", 0.0, 0.8333, 0.3736], ["C", 0.0, 0.3333, 0.3736], ["H", 0.1667, 0.6667, 0.3496], ["H", 0.3333, 0.0, 0.3496], ["H", 0.1667, 0.1667, 0.3496], ["H", 0.3333, 0.5, 0.3496], ["H", 0.5, 0.8333, 0.3496], ["H", 0.5, 0.3333, 0.3496], ["H", 0.6667, 0.6667, 0.3496], ["H", 0.8333, 0.0, 0.3496], ["H", 0.6667, 0.1667, 0.3496], ["H", 0.8333, 0.5, 0.3496], ["H", 0.0, 0.8333, 0.3496], ["H", 0.0, 0.3333, 0.3496], ["Si", 0.003, 0.5029, 0.9997], ["Si", 0.1643, 0.8306, 0.9999], ["Si", 0.9989, 0.9967, 0.0011], ["Si", 0.1664, 0.333, 0.0001], ["Si", 0.3343, 0.6674, 0.0005], ["Si", 0.3335, 0.1675, 0.9991], ["Si", 0.5005, 0.5035, 0.9983], ["Si", 0.6668, 0.8319, 0.002], ["Si", 0.5011, 0.9979, 0.9999], ["Si", 0.673, 0.3362, 0.9986], ["Si", 0.8308, 0.6675, 0.0003], ["Si", 0.8382, 0.1673, 0.0012], ["C", 0.1682, 0.6679, 0.0142], ["C", 0.3336, 0.9997, 0.0127], ["C", 0.1669, 0.1659, 0.0139], ["C", 0.3335, 0.4998, 0.0136], ["C", 0.5004, 0.8335, 0.0147], ["C", 0.5025, 0.3349, 0.012], ["C", 0.6653, 0.6652, 0.0148], ["C", 0.8345, 0.9996, 0.0148], ["C", 0.668, 0.1663, 0.0133], ["C", 0.8351, 0.5021, 0.0136], ["C", 1.0, 0.8315, 0.0144], ["C", 0.0017, 0.3351, 0.0143], ["Si", 0.1666, 0.6668, 0.0563], ["Si", 0.3333, 0.9998, 0.0558], ["Si", 0.1668, 0.1666, 0.0562], ["Si", 0.3334, 0.4999, 0.056], ["Si", 0.4998, 0.8333, 0.0566], ["Si", 0.5006, 0.334, 0.0553], ["Si", 0.666, 0.6657, 0.0565], ["Si", 0.8336, 0.0, 0.0567], ["Si", 0.6666, 0.1665, 0.056], ["Si", 0.8334, 0.5003, 0.0559], ["Si", 0.0, 0.8326, 0.0565], ["Si", 0.0004, 0.3338, 0.0564], ["C", 0.1667, 0.5, 0.0703], ["C", 0.3333, 0.8333, 0.0703], ["C", 0.1667, 1.0, 0.0703], ["C", 0.3333, 0.3333, 0.0703], ["C", 0.5, 0.6667, 0.0703], ["C", 0.5, 0.1667, 0.0703], ["C", 0.6667, 0.5, 0.0703], ["C", 0.8333, 0.8333, 0.0703], ["C", 0.6667, 1.0, 0.0703], ["C", 0.8333, 0.3333, 0.0703], ["C", 0.0, 0.6667, 0.0703], ["C", 0.0, 0.1667, 0.0703], ["Si", 0.1667, 0.5, 0.1126], ["Si", 0.3333, 0.8333, 0.1126], ["Si", 0.1667, 1.0, 0.1126], ["Si", 0.3333, 0.3333, 0.1126], ["Si", 0.5, 0.6667, 0.1126], ["Si", 0.5, 0.1667, 0.1126], ["Si", 0.6667, 0.5, 0.1126], ["Si", 0.8333, 0.8333, 0.1126], ["Si", 0.6667, 1.0, 0.1126], ["Si", 0.8333, 0.3333, 0.1126], ["Si", 0.0, 0.6667, 0.1126], ["Si", 0.0, 0.1667, 0.1126], ["C", 0.1667, 0.6667, 0.1267], ["C", 0.3333, 0.0, 0.1267], ["C", 0.1667, 0.1667, 0.1267], ["C", 0.3333, 0.5, 0.1267], ["C", 0.5, 0.8333, 0.1267], ["C", 0.5, 0.3333, 0.1267], ["C", 0.6667, 0.6667, 0.1267], ["C", 0.8333, 0.0, 0.1267], ["C", 0.6667, 0.1667, 0.1267], ["C", 0.8333, 0.5, 0.1267], ["C", 0.0, 0.8333, 0.1267], ["C", 0.0, 0.3333, 0.1267], ["Si", 0.1667, 0.6667, 0.169], ["Si", 0.3333, 0.0, 0.169], ["Si", 0.1667, 0.1667, 0.169], ["Si", 0.3333, 0.5, 0.169], ["Si", 0.5, 0.8333, 0.169], ["Si", 0.5, 0.3333, 0.169], ["Si", 0.6667, 0.6667, 0.169], ["Si", 0.8333, 0.0, 0.169], ["Si", 0.6667, 0.1667, 0.169], ["Si", 0.8333, 0.5, 0.169], ["Si", 0.0, 0.8333, 0.169], ["Si", 0.0, 0.3333, 0.169], ["C", 1.0, 0.5, 0.1829], ["C", 0.1667, 0.8333, 0.1829], ["C", 0.0, 0.0, 0.1829], ["C", 0.1667, 0.3333, 0.1829], ["C", 0.3333, 0.6667, 0.1829], ["C", 0.3333, 0.1667, 0.1829], ["C", 0.5, 0.5, 0.1829], ["C", 0.6667, 0.8333, 0.1829], ["C", 0.5, 1.0, 0.1829], ["C", 0.6667, 0.3333, 0.1829], ["C", 0.8333, 0.6667, 0.1829], ["C", 0.8333, 0.1667, 0.1829], ["Si", 1.0, 0.5, 0.2253], ["Si", 0.1667, 0.8333, 0.2253], ["Si", 0.0, 0.0, 0.2253], ["Si", 0.1667, 0.3333, 0.2253], ["Si", 0.3333, 0.6667, 0.2253], ["Si", 0.3333, 0.1667, 0.2253], ["Si", 0.5, 0.5, 0.2253], ["Si", 0.6667, 0.8333, 0.2253], ["Si", 0.5, 1.0, 0.2253], ["Si", 0.6667, 0.3333, 0.2253], ["Si", 0.8333, 0.6667, 0.2253], ["Si", 0.8333, 0.1667, 0.2253], ["C", 0.1667, 0.6667, 0.2394], ["C", 0.3333, 0.0, 0.2394], ["C", 0.1667, 0.1667, 0.2394], ["C", 0.3333, 0.5, 0.2394], ["C", 0.5, 0.8333, 0.2394], ["C", 0.5, 0.3333, 0.2394], ["C", 0.6667, 0.6667, 0.2394], ["C", 0.8333, 0.0, 0.2394], ["C", 0.6667, 0.1667, 0.2394], ["C", 0.8333, 0.5, 0.2394], ["C", 0.0, 0.8333, 0.2394], ["C", 0.0, 0.3333, 0.2394], ["H", 0.1667, 0.6667, 0.2633], ["H", 0.3333, 0.0, 0.2633], ["H", 0.1667, 0.1667, 0.2633], ["H", 0.3333, 0.5, 0.2633], ["H", 0.5, 0.8333, 0.2633], ["H", 0.5, 0.3333, 0.2633], ["H", 0.6667, 0.6667, 0.2633], ["H", 0.8333, 0.0, 0.2633], ["H", 0.6667, 0.1667, 0.2633], ["H", 0.8333, 0.5, 0.2633], ["H", 0.0, 0.8333, 0.2633], ["H", 0.0, 0.3333, 0.2633], ["O", 0.9987, 0.9868, 0.9644], ["O", 0.195, 0.455, 0.8485], ["Sc", 0.2553, 0.5551, 0.8075], ["O", 0.6093, 0.4622, 0.8245], ["O", 0.8742, 0.5452, 0.7755], ["O", 0.2956, 0.6814, 0.902], ["Tb", 0.123, 0.8274, 0.8107], ["O", 0.2354, 0.2974, 0.9065], ["Tb", 0.3142, 0.5043, 0.9298], ["O", 0.4979, 0.795, 0.7176], ["O", 0.3566, 0.6912, 0.65], ["O", 0.0874, 0.3778, 0.7745], ["O", 0.41, 0.4985, 0.7904], ["Tb", 0.2137, 0.5142, 0.679], ["O", 0.128, 0.8082, 0.7602], ["O", 0.9543, 0.8995, 0.8147], ["O", 0.492, 0.0138, 0.6484], ["Tb", 0.4139, 0.3304, 0.6821], ["O", 0.0026, 0.8349, 0.6994], ["O", 0.6856, 0.8757, 0.9083], ["O", 0.3363, 0.6751, 0.9639], ["O", 0.8313, 0.4398, 0.858], ["O", 0.6898, 0.3354, 0.962], ["Tb", 0.9162, 0.0873, 0.8053], ["Sc", 0.5419, 0.9732, 0.812], ["O", 0.5851, 0.3116, 0.7717], ["O", 0.6986, 0.9222, 0.7934], ["O", 0.5152, 0.5785, 0.9022], ["O", 0.1074, 0.8183, 0.8611], ["O", 0.0108, 0.3211, 0.7064], ["Tb", 0.5136, 0.7673, 0.8732], ["O", 0.3219, 0.0334, 0.715], ["Tb", 0.3918, 0.2848, 0.8014], ["Sc", 0.9912, 0.8222, 0.9367], ["Tb", 0.7643, 0.391, 0.81], ["O", 0.5015, 0.989, 0.962], ["O", 0.6676, 0.8342, 0.9656], ["Tb", 0.5823, 0.9203, 0.6756], ["O", 0.9995, 0.9966, 0.6495], ["Sc", 0.6864, 0.0008, 0.94], ["Tb", 0.0863, 0.9763, 0.7423], ["O", 0.5197, 0.0016, 0.7638], ["O", 0.1426, 0.1388, 0.7019], ["O", 0.3174, 0.4344, 0.7127], ["Tb", 0.0479, 0.5457, 0.7507], ["O", 0.8097, 0.9695, 0.6977], ["Tb", 0.4354, 0.5988, 0.7452], ["Tb", 0.5094, 0.1917, 0.9302], ["Tb", 0.7804, 0.1983, 0.8689], ["O", 0.8455, 0.6677, 0.6503], ["Tb", 0.7042, 0.9637, 0.7433], ["O", 0.655, 0.3367, 0.6495], ["O", 0.3587, 0.0035, 0.816], ["O", 0.8321, 0.6973, 0.9053], ["Sc", 0.1224, 0.272, 0.7417], ["O", 0.1048, 0.6143, 0.8179], ["O", 0.5019, 0.521, 0.9616], ["O", 0.0031, 0.4995, 0.6518], ["O", 0.3191, 0.1567, 0.6487], ["Sc", 0.0101, 0.6631, 0.6797], ["O", 0.1684, 0.6614, 0.7061], ["O", 0.8246, 0.6811, 0.9638], ["O", 0.9388, 0.1134, 0.8569], ["O", 0.8476, 0.1665, 0.9642], ["O", 0.655, 0.115, 0.7119], ["Tb", 0.3269, 0.8425, 0.7366], ["O", 0.1579, 0.8307, 0.65], ["Sc", 0.5229, 0.1643, 0.7374], ["O", 0.1664, 0.3267, 0.9634], ["O", 0.9834, 0.3738, 0.8992], ["Sc", 0.6672, 0.69, 0.9336], ["Sc", 0.987, 0.1593, 0.6785], ["O", 0.5222, 0.2689, 0.8848], ["Tb", 0.6324, 0.692, 0.8072], ["O", 0.4874, 0.498, 0.6504], ["Sc", 0.8386, 0.8295, 0.6734], ["Tb", 0.7172, 0.5174, 0.7429], ["Tb", 0.6551, 0.5033, 0.8729], ["Sc", 0.152, 0.2676, 0.8663], ["O", 0.6929, 0.7296, 0.8538], ["O", 0.2367, 0.1876, 0.764], ["O", 0.8233, 0.1616, 0.6509], ["Tb", 0.3479, 0.0489, 0.8648], ["O", 0.7009, 0.1682, 0.9159], ["O", 0.9453, 0.0751, 0.7549], ["O", 0.6706, 0.6943, 0.7527], ["O", 0.3279, 0.1668, 0.962], ["O", 0.5521, 0.9937, 0.8587], ["Sc", 0.1548, 0.1535, 0.9387], ["Tb", 0.9267, 0.8829, 0.8673], ["O", 0.8799, 0.518, 0.7119], ["O", 0.6791, 0.8245, 0.6475], ["Tb", 0.7784, 0.3132, 0.6842], ["O", 0.5844, 0.3407, 0.7105], ["O", 0.3522, 0.9819, 0.9113], ["Tb", 0.08, 0.574, 0.8674], ["O", 0.7526, 0.1789, 0.8172], ["O", 0.0631, 0.9902, 0.9083], ["O", 0.4522, 0.7392, 0.8234], ["O", 0.2868, 0.6589, 0.7652], ["Sc", 0.8789, 0.3406, 0.9377], ["O", 0.1535, 0.3192, 0.65], ["Sc", 0.3133, 0.8185, 0.9364], ["O", 0.2561, 0.1895, 0.8427], ["O", 0.1559, 0.8229, 0.9623], ["O", 0.0078, 0.5034, 0.9635], ["Sc", 0.1902, 0.9985, 0.6771]]}, "definitions": "The barrier for holes is the channel's valence edge less the insulator's, and that for electrons is the insulator's conduction edge less the channel's. By our own rule, the glass's valence edge passes over one filled level for every 20 anions, which in oxides usually puts it 0.2 to 0.7 eV under the highest, and with nitrogen can put it further. Its conduction edge passes over up to as many empty levels that are spread over fewer than ten atoms.", "run_times": ["r²SCAN and HSE06 on the channel's crystal in our DFT code (8 atoms): 8 s on 16 vCPUs (Intel Xeon).", "melt, quench and vibrations of the glass with PET-MAD, 6 runs (100 atoms): 1,841 to 5,750 s each on 4 vCPUs (AMD EPYC).", "r²SCAN relaxation of the glass in our DFT code, 6 runs (100 atoms): 122 to 673 s each on 16 vCPUs (AMD EPYC, Intel Xeon).", "levels of the glass in our DFT code, once with HSE06 and twice with dielectric-dependent PBE0, 6 runs (100 atoms): 209 to 408 s each on 16 vCPUs (AMD EPYC, Intel Xeon).", "melt and quench of the insulator on the channel with PET-MAD, 10 runs (275 atoms): 703 to 1,773 s each on 16 vCPUs (AMD EPYC, Intel Xeon).", "r²SCAN relaxation of the stack in our DFT code, 10 runs (371 atoms): 225 to 680 s each on 16 vCPUs (AMD EPYC, Intel Xeon)."]}